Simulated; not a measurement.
{"formula": "Li3NbO4", "space_group": "I4/mmm", "property": "elastic stiffness", "method": {"name": "r²SCAN, from the stresses under strains of about 1% with the atoms relaxed, at 0 K", "program": "dft", "known_error": "In our tests of r²SCAN on semiconductors and insulators without moments, the bulk modulus was typically 6% from the measured one (167 crystals), and the shear modulus 4%, mostly too high (57)."}, "notes": ["The constants are the independent ones, in Voigt's notation, with x along a and y in the plane of a and b.", "The first three moduli are a polycrystal's, as Hill's means of Reuss's and Voigt's bounds, and they give the sound speeds and the Debye temperature. The hydrostatic bulk modulus is a single crystal's, in the limit of zero pressure. The minimum conductivity is Cahill's estimate of what vibrations alone would carry in the same solid fully disordered, at high temperature, and isn't the crystal's.", "An elastically stable crystal can still have unstable vibrations.", "The remaining notes are on the crystal's structure and ground state.", "The gap in r²SCAN is typically 20 to 30% too narrow, by our tests."], "caution": "Some of these results are doubtful; see the notes after them.", "values": {"bulk_modulus_GPa": 118, "shear_modulus_GPa": 103, "young_modulus_GPa": 239, "poisson_ratio": 0.16, "elastically_stable": true, "elastic_constants_GPa": {"C11": 363, "C12": 90.2, "C13": 51.2, "C33": 118, "C44": 106, "C66": 118}, "density_g_per_cm3": 4.14, "hydrostatic_bulk_modulus_GPa": 99.5, "bulk_modulus_bounds_GPa": [99.5, 137], "shear_modulus_bounds_GPa": [96.7, 109], "universal_anisotropy_index": 1.0, "bulk_over_shear_modulus": 1.15, "young_moduli_along_x_y_z_GPa": [328, 328, 106], "linear_compressibilities_along_x_y_z_per_TPa": [1.38, 1.38, 7.27], "longitudinal_sound_speed_km_per_s": 7.85, "transverse_sound_speed_km_per_s": 4.99, "mean_sound_speed_km_per_s": 5.48, "debye_temperature_K": 787, "minimum_lattice_thermal_conductivity_W_per_m_K": 2.3}, "structure": {"cell": {"a": 4.106, "c": 8.456}, "sites": [["Li", "2a", 0, 0, 0], ["Li", "4d", 0, 0.5, 0.25], ["Nb", "2b", 0, 0, 0.5], ["O", "4c", 0, 0.5, 0], ["O", "4e", 0, 0, 0.2741]], "relaxed_in": "r²SCAN", "starting_structure": "a calculated one from the Materials Project"}, "ground_state": {"method": "r²SCAN", "program": "dft", "energy_above_hull_meV_per_atom": 62, "magnetic_order": "none"}, "notes_on_the_results": {"notes": ["The crystal is so anisotropic that its polycrystal's bulk modulus, and what follows from that, is only a rough guide.", "The remaining notes are on the crystal's structure and ground state.", "The crystal lies 62 meV per atom above another structure of this formula, a measured one (COD 2009724) in space group I-43m."]}, "run_times": {"this_property": ["r²SCAN relaxation in a fixed cell for the elastic constants, 5 runs (8 atoms, 245 k-points): from 6 s (1 step) to 14 s (4 steps) on 4 vCPUs (AMD EPYC), summing to 49 s."]}}